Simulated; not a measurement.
{"formula": "NaPO3NH3", "space_group": "P6_3", "property": "point defect", "of": {"defect": "N vacancy"}, "method": {"name": "r²SCAN supercell at one k-point, searched from several starting structures in PBEsol, corrected for its size, and set against HSE06's band edges", "program": "VASP 6.6.1, with our DFT code for the band edges and the permittivity, and pydefect 0.10.1 for the correction", "known_error": "Seven anion vacancies' levels were 0.6 eV from measured ones on average; formation energies were 0.5 eV off for Schottky and Frenkel pairs, nearly all in halides, and a like calculation of neutral oxygen vacancies was 0.8 eV off."}, "notes": ["Charges from +3 to −1 were calculated, in a supercell of 108 atoms whose images lie 9.9 Å apart. There, at one mean-value k-point, away from Γ, VASP relaxed 15 defect structures with PBEsol, and then, with r²SCAN, the best at each charge that the defect held. A relaxation stops, often at its first step in the second functional, once it is predicted to gain under 4 meV more in the first or 8 meV in the second, and that gain is counted. One that runs out of steps may have up to 50 meV left. The size correction (after Kumagai and Oba) uses a static permittivity of 4.4 to 5.6 by axis.", "Only the nearest neighbours are listed, so longer bonds may be left out.", "The remaining notes are on the crystal's structure and ground state.", "The gap in r²SCAN is typically 20 to 30% too narrow, by our tests."], "caution": "Some of these results are doubtful; see the notes after them.", "structure": {"cell": {"a": 5.743, "c": 5.995}, "sites": [["Na", "2a", 0, 0, 0], ["P", "2b", "1/3", "2/3", 0.1901], ["O", "6c", 0.1495, 0.3739, 0.2485], ["N", "2b", "1/3", "2/3", 0.8923], ["H", "6c", 0.1549, 0.6473, 0.8314]], "relaxed_in": "r²SCAN", "starting_structure": "a calculated one from the Materials Project"}, "values": {"stable_charges": null, "transition_levels": null, "formation_energy_with_fermi_level_at_valence_band_top_eV": null, "formation_energy_with_fermi_level_in_mid_gap_eV": null}, "ground_state": {"method": "r²SCAN", "program": "our DFT code", "energy_above_hull_meV_per_atom": 0, "magnetic_order": "none"}, "notes_on_the_results": {"notes": ["The band edges are HSE06's, by our DFT code, 7.1 eV apart. Aligned by the mean electrostatic potential, HSE06's valence-band top lies 0.81 eV below r²SCAN's, and its conduction-band bottom 0.35 eV above r²SCAN's, whose gap is 5.90 eV with the supercell's settings. Unless it is said below, a deep level stays put while those edges move, so its depth changes by that edge's shift.", "The defect's levels aren't settled, since at a charge of −1 a run didn't finish or didn't settle.", "The study goes on without counting those runs of the defect, so none of the numbers below is settled. As the Fermi level rises through the gap, the defect's charge goes from +3 to +1, then −1. (+3/+1) lies 1.35 eV above the valence-band top and 5.71 eV below the conduction-band bottom. It takes more than one electron at once (negative U), and there the charge +2 lies 0.74 eV higher. (+1/−1) lies 3.25 eV above the valence-band top and 3.81 eV below the conduction-band bottom. It takes more than one electron at once (negative U), and there the charge 0 lies 1.76 eV higher.", "At a charge of +3, one H atom nearby moves 1.9 Å away from the site, and then has 1 O at 1.01 Å, while 2 other H atoms move 1.3 Å away from the site. At a charge of +1, one H atom nearby moves 1.2 Å, into the empty site, and then has 1 P at 1.45 Å, while 2 other H atoms move 0.7 Å away from the site. At a charge of −1, one H atom nearby moves 1.3 Å, and then has 1 H at 0.74 Å, while 2 other H atoms move 1.3 Å.", "Formation energy, not settled: 1.82 eV with the Fermi level in mid-gap (−3.86 eV at the valence-band top and −1.72 eV at the conduction-band bottom), with a chemical potential, counted from the element at 0 K, of −1.03 eV for N, in equilibrium with N₂ gas at 1000 K and 1 bar and solid NaPO₃ from the Materials Project. By these energies the crystal can't form from H₂, N₂ and O₂ at 1000 K and 1 bar (−0.71 eV for H, −1.03 eV for N and −1.10 eV for O), so the growth that needs the least of those gases is taken, whether or not it is the best. Where the energy is below zero, the defect would form until it had moved the Fermi level.", "At a charge of −1 at least one starting structure didn't settle, or rearranged the whole cell, and is left out."]}, "run_times": {"this_property": ["Our DFT code, r²SCAN single point (18 atoms, 4×4×4 k-mesh): 7 s on 4 vCPUs (AMD EPYC).", "Our DFT code, HSE06 single point (18 atoms, 4×4×4 k-mesh): 22 s on 16 vCPUs (AMD EPYC).", "Our DFT code, r²SCAN single point with band energies (18 atoms, 5×5×5 k-mesh, bands at 4 k-points): 12 s on 4 vCPUs (AMD EPYC).", "Our DFT code, r²SCAN DFPT Γ-point phonons, permittivity and Born charges with their ground state (18 atoms, 4×4×4 k-mesh, further k-points of its own for the field's response): 21 s on 16 vCPUs (AMD EPYC).", "pydefect, finite-size charge corrections, 15 runs: 2 to 3 s each on 4 vCPUs (AMD EPYC), summing to 37 s.", "Its runs, timed or not, include those on the perfect crystal, and any on an element, but not those behind its hull of competing phases."]}}